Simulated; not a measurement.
{"formula": "LaPd2As2", "space_group": "I4/mmm", "property": "sound speeds, the Debye temperature, and rough estimates of the thermal conductivity", "method": {"name": "Christoffel's equation for sound, starting from the crystal as relaxed in vdW-DF-cx", "program": "VASP 6.6.1", "run_in": "vdW-DF-cx", "by_quantity": ["Debye temperature, longitudinal speed of sound, transverse speed of sound: vdW-DF-cx, from the elastic constants"], "in_general": "The elastic constants, from strained cells in the ground state's own method, give the speeds and the Debye temperature. Cahill's model gives the conductivity of a glass, and Slack's formula a rough one for the crystal, with no scattering calculated and the anharmonicity guessed from Poisson's ratio. In our test on 51 measured crystals, with r²SCAN's elastic constants, Slack's was typically off by a factor of 2.6, either way. The ground state's own program gives the stresses. Our own scripts fit the elastic constants to them, and apply the published formulas."}, "structure": {"cell": {"a": 4.295, "c": 10.348}, "sites": [["La", "2a", 0, 0, 0], ["Pd", "4d", 0, 0.5, 0.25], ["As", "4e", 0, 0, 0.3793]], "relaxed_in": "vdW-DF-cx", "starting_structure": "a calculated one from the Materials Project"}, "values": {"longitudinal_sound_speed_of_a_polycrystal_in_km/s": 4.46, "shear_sound_speed_of_a_polycrystal_in_km/s": 2.19, "Debye_mean_of_the_sound_speeds_in_km/s": 2.45, "highest_sound_speed_in_any_direction_in_km/s": 4.66, "lowest_sound_speed_in_any_direction_in_km/s": 1.79, "acoustic_impedance_of_a_polycrystal_in_MRayl": 38.9, "Debye_temperature_from_the_elastic_constants_in_K": 273, "least_lattice_thermal_conductivity_at_300_K_by_Cahill's_model_in_W/(m_K)": 0.64, "lattice_thermal_conductivity_at_300_K_by_Slack's_formula_in_W/(m_K)": null}, "notes_on_the_results": {"notes": ["Sound, from the elastic constants by VASP's vdW-DF-cx: in a polycrystal 4.46 km/s lengthwise and 2.19 in shear, from a bulk modulus of 118 GPa, a shear modulus of 42.0 GPa and a density of 8.73 g/cm³. Its acoustic impedance is 38.9 MRayl.", "The three waves' speeds in km/s are 4.47, 2.47 and 1.95 along a; 4.33, 2.47 and 2.47 along c. Over all directions they range from 1.79 to 4.66.", "Debye temperature: 273 K, from a mean speed of 2.45 km/s, which is over the single crystal's directions and weights the slowest waves most.", "Cahill's model gives 0.64 W/(m K) at 300 K for the conductivity that its lattice would have as a glass, which is roughly the least that it could have.", "In vdW-DF-cx it is a metal, whose electrons carry and scatter heat, so Slack's estimate is left out."]}, "run_times": {"this_calculation": ["The learned potential PET-OMat, finite-difference Hessian to precondition DFT's relaxation, 4 runs (5 atoms): 10 to 11 s each on 4 vCPUs (AMD EPYC), summing to 41 s.", "VASP, vdW-DF-cx relaxation in a fixed cell for the elastic constants, 4 runs (5 atoms, 16×16×16 k-mesh): from 7.9 min (2 steps) to 3.7 h (5 steps) on 16 vCPUs (AMD EPYC), summing to 7.4 h.", "Together these used 118 vCPU-hours."]}}